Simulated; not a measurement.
{"formula": "Zr6Pb2O", "space_group": "P4/mnc", "property": "plasma frequency and Fermi velocity", "method": {"name": "r²SCAN", "program": "The DFT code and BoltzTraP2 26.3.1", "known_error": "In our tests on 28 metals, its plasma frequencies missed the measured ones by 13% in the median and were mostly too high, most of all in the magnets Fe and FeSn, at 1.7 and 2.6 times the measured."}, "notes": ["BoltzTraP2 interpolated the bands from 72 irreducible k-points. The sums over the Fermi surface are at 300 K, without spin–orbit coupling. The plasma frequency is Drude's, unscreened. All electrons are taken to have one mean free path λ, which isn't calculated. Correlations that make electrons heavier are left out."], "values": {"plasma_frequency_eV": 2.12, "rms_fermi_velocity_1e5_m_per_s": 2.45, "resistivity_times_mean_free_path_1e-16_ohm_m2": 29.4, "lowest_plasma_frequency_eV": 2.09, "highest_plasma_frequency_eV": 2.16, "resistivity_times_mean_free_path_along_best_axis_1e-16_ohm_m2": 27.7, "resistivity_times_mean_free_path_along_worst_axis_1e-16_ohm_m2": 30.4}, "structure": {"cell": {"a": 6.163, "c": 9.726}, "sites": [["Zr", "4e", 0, 0, 0.2497], ["Zr", "8h", 0.2261, 0.2869, 0], ["Pb", "4d", 0, 0.5, 0.25], ["O", "2a", 0, 0, 0]], "relaxed_in": "r²SCAN", "starting_structure": "a calculated one from the Alexandria database"}, "ground_state": {"method": "r²SCAN", "program": "dft", "energy_above_hull_meV_per_atom": 124, "magnetic_order": "none"}, "notes_on_the_results": {"notes": ["The plasma frequency is 2.09 eV in the ab plane and 2.16 along c, with a root mean square of 2.12. On their own k-mesh, these sums have 0.59 states per eV and atom at the Fermi level.", "The resistivity times λ is 30.4 × 10⁻¹⁶ Ω m² in the ab plane and 27.7 along c, with a harmonic mean of 29.4."]}, "run_times": {"this_property": ["r²SCAN single point with band energies, 3 runs (18 atoms, 128 k-points): from 12 s (bands at 30 k-points) to 50 s (bands at 320 k-points) on 16 vCPUs (AMD EPYC), summing to 78 s.", "BoltzTraP2, band interpolation and Boltzmann transport, 2 runs (18 atoms, 11 bands): 2 s (30 irreducible k-points) and 3 s (72 irreducible k-points) on 4 vCPUs (AMD EPYC).", "Together these used 21 vCPU-minutes."]}}